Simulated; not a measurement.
{"material": "amorphous SiO₂/largely crystalline HfO₂ with an oxide layer of 75% Sr and 25% Zr", "family": "dipole layers between amorphous silica and largely crystalline hafnia", "design": {"dopant": "Sr", "codopant": "Zr", "share": 25}, "added_cations_1e14_per_cm2": {"Sr": 5.44, "Zr": 1.81}, "method": "Learned potentials made this structure. NEP89 quenched the two films, and PET-MAD relaxed them, and then, with every mass set to 25 u, melted the middle of the stack at 5000 K, held it at 3200 K for 4.5 ps, cooled it to 1400 K in 9 ps and then to 100 K, and relaxed it. r²SCAN at 500 eV (PAW, Γ point, dipole correction) then relaxed it for up to 12 steps, towards 0.12 eV/Å. Atoms tagged 0 stayed where the potentials put them, and those tagged 2 moved as one body. The undoped stacks' and crystalline oxides' values were calculated beforehand in the DFT code, with the same PAW files. A threshold shift is the vacuum step of a blank, which is the same stack with a layer of HfO₂, less this stack's.", "check_against_measurements": "This method missed its check: for six elements, differences between mean shifts were 0.32 V off, where 0.25 was allowed and predicting no change gives 0.44. That supports a large change's direction, and not its size. The other quantities are unchecked. Measured with Sr alone, in other stacks: the most negative of five caps of unknown dose (Kirsch et al., Applied Physics Letters, 2008), whose shifts were 0.25 to 0.6 V in size (Sivasubramani et al., VLSI Symposium 2007). No measured shift was compared for Zr.", "limits": "There is no silicon channel, gate metal or fixed charge, and the layer was put at the interface by hand. The potentials have no explicit long-range electrostatics. PET-MAD's energies favour large dipoles more than r²SCAN's do, so it probably exaggerates differences between layers. The slab's free faces can set its gap. The melt's height is fixed by an assumed volume for each oxide, which the added thickness mostly repeats.", "note": "This is one small glass. Its step scatters from glass to glass by 0.6 to 1.2 V, depending on the layer, so only the mean of many is a prediction. A state's shares are as the DFT code divides it among the atoms, and another division would give other shares.", "zero_of_the_shifts": "The blank only adds HfO₂ to HfO₂, which should shift nothing, yet its vacuum step lies 0.26 ± 0.05 V from that of the stack with no layer, for an unknown cause. So the zero of these shifts is unsure by about that much, and those from the blank were mostly more negative than the measured ones.", "threshold_shift_of_all_cells_V": {"mean": -1.057, "standard_error": 0.075, "cells": 128, "mean_from_the_stack_with_no_layer": -0.793}, "r2SCAN": {"vacuum_step_hafnia_less_silica_eV": -0.593, "slab_gap_eV": 4.186, "highest_filled_state_shares": {"O": 0.95, "Si": 0.0, "Hf": 0.03, "Sr": 0.01, "Zr": 0.01}, "lowest_empty_state_shares": {"O": 0.44, "Si": 0.02, "Hf": 0.51, "Sr": 0.02, "Zr": 0.0}, "threshold_shift_V": -1.265, "largest_force_left_eV_per_angstrom": 0.074, "dopants": {"Sr": {"effective_coordination_number": 5.12, "oxygen_bond_angstrom": 2.505, "share_of_its_oxygens_on_Si": 0.32, "share_of_its_oxygens_on_Hf": 0.68}, "Zr": {"effective_coordination_number": 4.62, "oxygen_bond_angstrom": 2.063, "share_of_its_oxygens_on_Si": 0.36, "share_of_its_oxygens_on_Hf": 0.55}}, "Si_O_Si_bridges": 45, "oxygens_on_one_Si": 6, "O_O_bonds": 0}, "structure_from_the_learned_potentials": {"cell_angstrom": [10.5, 10.5, 29.0], "elements": "O O Si O Si O O O O O Si Si O O O O O O O Si O O Si O O O O O Si O O O O Si O Si O Si O O Si O O O Si O O O Si O Si Si Si Si Si O O O O O O O O O Si Si Si Si O Si O Si Hf O O O Hf Hf O O O O O O Hf Hf O O O O O O O O O O O O O O O Hf Hf O O Hf Hf O O Hf Hf O O O Hf O O Hf Hf Hf O Hf O O O O O Hf O O Hf Hf O Hf O O O O Hf Hf O O Hf Hf Sr Zr O O Sr O O O Zr O Sr Sr O O O O Sr Sr", "tags": "000100110111100000111011001101010000010101100100101111111100111110000000112212212121222121111221222222112111122221221122112121122211211112121112111111111111111111", "positions_angstrom": [[3.497, 2.172, 6.172], [4.709, 10.22, 8.499], [0.591, 2.062, 8.534], [7.461, 2.602, 8.959], [2.102, 1.363, 6.182], [1.678, 7.81, 5.074], [0.834, 1.859, 10.088], [3.459, 3.438, 11.564], [9.574, 1.588, 8.19], [8.428, 0.804, 10.537], [7.0, 3.984, 9.575], [9.939, 6.936, 13.434], [5.747, 3.88, 10.563], [1.025, 2.388, 5.516], [9.637, 4.157, 6.265], [4.038, 8.484, 5.726], [7.383, 0.137, 8.141], [5.687, 0.768, 6.332], [4.67, 7.743, 10.896], [4.428, 4.603, 11.105], [10.221, 5.986, 10.26], [10.448, 8.305, 8.807], [4.679, 1.011, 9.491], [8.17, 4.564, 10.527], [1.365, 6.654, 7.455], [8.922, 6.267, 7.885], [8.151, 7.619, 10.128], [2.329, 7.83, 9.754], [2.509, 8.99, 5.832], [10.174, 0.773, 12.315], [2.26, 10.498, 5.307], [3.373, 1.071, 10.441], [4.19, 7.248, 8.103], [8.236, 1.189, 9.009], [9.948, 6.637, 5.539], [6.011, 10.142, 7.473], [7.526, 5.428, 5.845], [3.808, 7.095, 9.673], [5.747, 3.474, 6.247], [7.122, 9.536, 11.776], [4.978, 2.168, 6.786], [9.316, 5.579, 12.755], [1.839, 1.804, 12.484], [4.911, 2.234, 8.429], [9.001, 5.64, 6.394], [6.692, 7.257, 12.545], [5.216, 6.1, 6.207], [1.629, 1.094, 7.73], [0.427, 1.991, 11.639], [0.963, 3.523, 7.894], [5.027, 7.147, 12.42], [9.416, 7.029, 9.245], [7.115, 0.622, 11.521], [3.362, 1.869, 11.889], [7.816, 8.105, 11.672], [3.711, 5.508, 9.958], [4.768, 5.549, 12.355], [4.726, 0.794, 15.871], [6.573, 4.87, 8.3], [2.074, 9.091, 7.385], [4.245, 1.163, 12.996], [5.883, 0.967, 10.54], [10.291, 3.495, 11.725], [2.836, 5.102, 18.151], [9.543, 4.886, 11.306], [6.244, 4.941, 6.692], [4.938, 7.596, 6.734], [1.471, 7.997, 8.38], [6.199, 8.6, 7.007], [1.042, 6.544, 5.856], [1.518, 5.007, 5.572], [0.704, 3.779, 6.291], [10.265, 9.087, 16.13], [4.176, 2.378, 19.677], [6.362, 6.557, 22.111], [9.862, 4.034, 21.921], [8.274, 6.528, 18.709], [8.111, 5.442, 22.403], [8.107, 9.321, 23.857], [9.576, 2.525, 18.5], [6.361, 4.032, 21.919], [6.088, 0.581, 18.439], [2.861, 6.556, 22.112], [0.304, 1.01, 16.072], [4.61, 5.442, 22.403], [1.11, 0.194, 22.389], [8.114, 6.882, 23.923], [10.221, 10.147, 18.019], [9.86, 1.313, 22.103], [2.493, 2.491, 16.939], [4.278, 6.311, 16.335], [0.994, 0.037, 20.285], [4.608, 5.289, 20.118], [4.608, 9.322, 23.861], [4.611, 6.881, 23.926], [1.328, 2.804, 19.522], [6.358, 9.285, 21.907], [4.609, 4.068, 23.872], [9.861, 6.559, 22.101], [4.609, 1.626, 23.917], [9.861, 9.288, 21.905], [6.362, 8.031, 23.493], [3.513, 4.248, 16.208], [4.519, 10.049, 20.288], [2.861, 9.282, 21.907], [1.39, 6.557, 18.457], [9.758, 9.295, 19.798], [0.846, 8.027, 19.69], [4.352, 3.439, 14.63], [1.11, 5.442, 22.402], [9.861, 8.03, 23.488], [1.112, 4.068, 23.874], [1.11, 1.625, 23.92], [3.225, 7.647, 18.914], [2.861, 8.031, 23.494], [2.86, 1.309, 22.101], [10.082, 5.513, 18.328], [4.348, 1.472, 17.81], [9.861, 2.775, 23.501], [6.36, 2.775, 23.499], [2.09, 5.29, 15.175], [10.109, 4.009, 19.736], [8.109, 4.068, 23.875], [2.661, 0.19, 18.183], [2.859, 4.032, 21.918], [8.138, 0.08, 20.202], [5.942, 8.127, 18.347], [4.609, 0.193, 22.387], [1.106, 6.881, 23.923], [6.36, 1.309, 22.105], [0.908, 1.427, 17.987], [2.99, 3.908, 19.849], [8.11, 1.626, 23.921], [2.651, 9.384, 19.76], [1.231, 5.265, 20.289], [9.444, 7.313, 14.896], [1.354, 9.176, 14.701], [1.109, 9.321, 23.859], [4.786, 6.439, 18.292], [8.11, 0.196, 22.388], [8.976, 7.923, 17.443], [8.118, 8.022, 20.02], [6.392, 9.514, 19.719], [2.86, 2.775, 23.497], [7.143, 7.923, 15.719], [2.406, 7.164, 14.928], [9.289, 8.12, 12.4], [8.574, 9.875, 15.478], [8.11, 1.033, 17.316], [1.045, 7.017, 13.228], [1.346, 7.547, 16.711], [4.118, 7.743, 13.606], [5.653, 1.958, 14.519], [7.274, 2.321, 15.499], [9.114, 1.508, 14.296], [6.401, 3.536, 19.503], [7.074, 1.456, 12.872], [8.315, 5.033, 20.207], [6.68, 5.648, 17.989], [4.981, 3.34, 17.379], [1.107, 9.233, 12.147], [2.443, 0.912, 14.916]]}, "structure_after_r2SCAN": {"cell_angstrom": [10.5, 10.5, 29.0], "elements": "O O Si O Si O O O O O Si Si O O O O O O O Si O O Si O O O O O Si O O O O Si O Si O Si O O Si O O O Si O O O Si O Si Si Si Si Si O O O O O O O O O Si Si Si Si O Si O Si Hf O O O Hf Hf O O O O O O Hf Hf O O O O O O O O O O O O O O O Hf Hf O O Hf Hf O O Hf Hf O O O Hf O O Hf Hf Hf O Hf O O O O O Hf O O Hf Hf O Hf O O O O Hf Hf O O Hf Hf Sr Zr O O Sr O O O Zr O Sr Sr O O O O Sr Sr", "tags": "000100110111100000111011001101010000010101100100101111111100111110000000112212212121222121111221222222112111122221221122112121122211211112121112111111111111111111", "positions_angstrom": [[3.497, 2.172, 6.172], [4.709, 10.22, 8.499], [0.591, 2.062, 8.534], [7.468, 2.606, 8.995], [2.102, 1.363, 6.182], [1.678, 7.81, 5.074], [0.884, 1.892, 10.076], [3.463, 3.463, 11.497], [9.574, 1.588, 8.19], [8.462, 0.745, 10.511], [7.021, 4.005, 9.589], [10.009, 7.03, 13.336], [5.782, 3.958, 10.597], [1.025, 2.388, 5.516], [9.637, 4.157, 6.265], [4.038, 8.484, 5.726], [7.383, 0.137, 8.141], [5.687, 0.768, 6.332], [4.729, 7.778, 10.817], [4.428, 4.652, 11.1], [10.24, 6.02, 10.231], [10.448, 8.305, 8.807], [4.705, 1.01, 9.495], [8.222, 4.567, 10.514], [1.365, 6.654, 7.455], [8.922, 6.267, 7.885], [8.13, 7.65, 10.067], [2.336, 7.847, 9.747], [2.509, 8.99, 5.832], [10.202, 0.852, 12.273], [2.26, 10.498, 5.307], [3.405, 1.058, 10.447], [4.19, 7.248, 8.103], [8.236, 1.189, 9.009], [9.948, 6.637, 5.539], [6.011, 10.142, 7.473], [7.526, 5.428, 5.845], [3.81, 7.109, 9.661], [5.747, 3.474, 6.247], [7.106, 9.552, 11.788], [4.978, 2.168, 6.786], [9.364, 5.64, 12.73], [1.9, 1.819, 12.472], [4.911, 2.234, 8.429], [9.001, 5.64, 6.394], [6.73, 7.247, 12.466], [5.216, 6.1, 6.207], [1.629, 1.094, 7.73], [0.497, 2.048, 11.623], [0.963, 3.523, 7.894], [5.066, 7.212, 12.353], [9.414, 7.047, 9.231], [7.158, 0.635, 11.512], [3.42, 1.905, 11.869], [7.829, 8.136, 11.615], [3.705, 5.526, 9.936], [4.715, 5.631, 12.337], [4.943, 0.954, 15.778], [6.573, 4.87, 8.3], [2.074, 9.091, 7.385], [4.354, 1.26, 12.962], [5.923, 0.99, 10.529], [10.373, 3.558, 11.715], [2.992, 5.322, 17.951], [9.588, 4.929, 11.292], [6.244, 4.941, 6.692], [4.938, 7.596, 6.734], [1.471, 7.997, 8.38], [6.199, 8.6, 7.007], [1.042, 6.544, 5.856], [1.518, 5.007, 5.572], [0.704, 3.779, 6.291], [10.384, 9.29, 15.962], [4.352, 2.604, 19.532], [6.536, 6.808, 21.899], [10.036, 4.285, 21.709], [8.434, 6.738, 18.508], [8.285, 5.692, 22.191], [8.281, 9.571, 23.645], [9.748, 2.739, 18.331], [6.535, 4.283, 21.707], [6.278, 0.849, 18.304], [3.035, 6.807, 21.9], [0.49, 1.188, 15.924], [4.784, 5.693, 22.191], [1.284, 0.445, 22.177], [8.288, 7.132, 23.711], [10.37, 10.353, 17.839], [10.034, 1.564, 21.891], [2.659, 2.681, 16.777], [4.368, 6.518, 16.121], [1.162, 0.294, 20.044], [4.78, 5.53, 19.896], [4.782, 9.572, 23.649], [4.785, 7.132, 23.714], [1.504, 3.05, 19.321], [6.532, 9.536, 21.695], [4.783, 4.318, 23.66], [10.035, 6.81, 21.889], [4.783, 1.877, 23.706], [10.035, 9.538, 21.693], [6.536, 8.282, 23.281], [3.634, 4.41, 16.027], [4.681, 10.274, 20.065], [3.035, 9.533, 21.695], [1.551, 6.772, 18.294], [9.908, 9.504, 19.614], [1.015, 8.262, 19.507], [4.514, 3.608, 14.462], [1.284, 5.693, 22.19], [10.035, 8.28, 23.276], [1.286, 4.319, 23.662], [1.284, 1.876, 23.708], [3.381, 7.865, 18.708], [3.035, 8.282, 23.282], [3.034, 1.559, 21.889], [10.242, 5.732, 18.13], [4.519, 1.685, 17.691], [10.035, 3.026, 23.289], [6.534, 3.025, 23.287], [2.182, 5.412, 15.011], [10.28, 4.237, 19.538], [8.283, 4.318, 23.663], [2.84, 0.378, 17.968], [3.033, 4.283, 21.706], [8.316, 0.31, 19.989], [6.065, 8.376, 18.135], [4.783, 0.443, 22.175], [1.28, 7.131, 23.711], [6.534, 1.56, 21.893], [1.079, 1.616, 17.859], [3.165, 4.14, 19.655], [8.284, 1.876, 23.709], [2.815, 9.596, 19.563], [1.404, 5.502, 20.083], [9.536, 7.475, 14.783], [1.461, 9.312, 14.521], [1.283, 9.571, 23.648], [4.923, 6.658, 18.07], [8.284, 0.446, 22.176], [9.12, 8.157, 17.271], [8.272, 8.236, 19.822], [6.552, 9.738, 19.523], [3.034, 3.025, 23.285], [7.247, 8.146, 15.589], [2.504, 7.292, 14.798], [9.322, 8.166, 12.28], [8.708, 10.103, 15.318], [8.289, 1.241, 17.188], [1.103, 7.121, 13.095], [1.461, 7.743, 16.545], [4.182, 7.907, 13.494], [5.824, 2.138, 14.432], [7.432, 2.575, 15.395], [9.301, 1.809, 14.235], [6.578, 3.766, 19.308], [7.19, 1.527, 12.821], [8.476, 5.265, 19.999], [6.836, 5.903, 17.751], [5.124, 3.564, 17.22], [1.147, 9.357, 12.067], [2.654, 0.935, 14.875]]}, "run_times": ["melt and quench of 2 cells with the learned potential PET-MAD, 64 runs (162 atoms): 3,407 to 6,170 s each on 4 vCPUs (AMD EPYC).", "r²SCAN relaxation, 128 runs (162 atoms): 111 to 1,262 s each on 16 vCPUs (AMD EPYC, Intel Xeon).", "HSE06 single point, 4 runs (162 atoms): 439 to 702 s each on 16 vCPUs (AMD EPYC)."]}